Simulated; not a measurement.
{"formula": "Mg4CuZn2", "space_group": "R-3m", "property": "plasma frequency and Fermi velocity", "method": {"name": "r²SCAN", "program": "The DFT code and BoltzTraP2 26.3.1", "known_error": "In our tests on 28 metals, its plasma frequencies missed the measured ones by 13% in the median and were mostly too high, most of all in the magnets Fe and FeSn, at 1.7 and 2.6 times the measured."}, "notes": ["BoltzTraP2 interpolated the bands from 169 irreducible k-points. The sums over the Fermi surface are at 300 K, without spin–orbit coupling. The plasma frequency is Drude's, unscreened. All electrons are taken to have one mean free path λ, which isn't calculated. Correlations that make electrons heavier are left out."], "values": {"plasma_frequency_eV": 6.99, "rms_fermi_velocity_1e5_m_per_s": 10.5, "resistivity_times_mean_free_path_1e-16_ohm_m2": 11.1, "lowest_plasma_frequency_eV": 6.5, "highest_plasma_frequency_eV": 7.23, "resistivity_times_mean_free_path_along_best_axis_1e-16_ohm_m2": 10.4, "resistivity_times_mean_free_path_along_worst_axis_1e-16_ohm_m2": 12.8}, "structure": {"cell": {"a": 4.511, "c": 21.965}, "sites": [["Mg", "6c", 0, 0, 0.1262], ["Mg", "6c", 0, 0, 0.3762], ["Cu", "3a", 0, 0, 0], ["Zn", "6c", 0, 0, 0.2528]], "relaxed_in": "r²SCAN", "starting_structure": "a calculated one from the Alexandria database"}, "ground_state": {"method": "r²SCAN", "program": "dft", "energy_above_hull_meV_per_atom": 99, "magnetic_order": "none"}, "notes_on_the_results": {"notes": ["The plasma frequency is 7.23 eV in the ab plane and 6.50 along c, with a root mean square of 6.99. On their own k-mesh, these sums have 0.31 states per eV and atom at the Fermi level.", "The resistivity times λ is 10.4 × 10⁻¹⁶ Ω m² in the ab plane and 12.8 along c, with a harmonic mean of 11.1."]}, "run_times": {"this_property": ["r²SCAN single point with band energies, 2 runs (7 atoms, 392 k-points): 22 s (bands at 80 k-points) and 30 s (bands at 169 k-points) on 4 vCPUs (Intel Xeon).", "r²SCAN single point with band energies (7 atoms, 392 k-points, bands at 320 k-points): 14 s on 16 vCPUs (Intel Xeon).", "BoltzTraP2, band interpolation and Boltzmann transport, 2 runs (7 atoms, 5 bands): 11 s (80 irreducible k-points) and 11 s (169 irreducible k-points) on 4 vCPUs (AMD EPYC).", "Together these used 8.7 vCPU-minutes."]}}